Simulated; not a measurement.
{"formula": "HoMnSi", "space_group": "Pnma", "property": "surface energy and work function", "of": {"face": "(0 0 1)", "termination": "Ho, with Si at 0.55 Å beneath it as cut"}, "method": {"name": "r²SCAN on a slab", "program": "our DFT code", "known_error": "In our r²SCAN tests on four faces of Fe and Ni, work functions were 0.25 to 1.0 eV too low, and Fe's mean surface energy matched measurement; other magnets' are untested."}, "notes": ["The slab was started in the crystal's magnetic order, and no other was tried at the face.", "The surface stress is rough: in our test on one face of a metal, it went from 0.8 to 1.9 N/m with the mesh and the thickness.", "The moments are sizes, for each element's outermost atoms, however deep those lie. Each is within a sphere whose radius is about 0.4 of its atom's shortest bond, so a change in that bond at the face changes the value by that alone.", "The cut breaks 21.1 Ho–Mn (3.08 to 3.12 Å), 14.1 Ho–Si (2.95 Å), 7.0 Ho–Ho (3.62 Å) and 7.0 Mn–Si (2.72 Å) bonds per nm², for the two new faces together.", "The slab is bare and stoichiometric. A learned potential (PET-OMat) chose its cut and starting positions, from which r²SCAN relaxed it. A reconstruction may have been missed, and no other thickness was tried.", "The remaining notes are on the crystal's structure and ground state.", "Ho is calculated as trivalent, with its 4f electrons held in the core, so their moment and levels are left out. Its PAW file is pslibrary's, regenerated with an added f projector that was set by agreement with VASP.", "r²SCAN can give a metal moments that are too large, or that the real one lacks, and can choose the wrong order.", "r²SCAN's large moments on Mn made several metals' volumes over 5% too large in our tests."], "caution": "The crystal's structure or ground state is in some doubt; see the notes after the results.", "values": {"surface_energy_J_per_m2": 1.62, "work_function_eV": 2.94, "tensile_surface_stress_averaged_over_directions_N_per_m": 0.6, "outer_atoms_move_out_from_slab_middle_A": {"Ho": -0.08}, "moment_within_spheres_of_topmost_atoms_μB": {"Mn": 3.97}, "their_moment_within_spheres_in_the_crystal_μB": {"Mn": 3.59}}, "structure": {"cell": {"a": 6.927, "b": 4.102, "c": 7.91}, "sites": [["Ho", "4c", 0.0179, 0.25, 0.1842], ["Mn", "4c", 0.1455, 0.25, 0.5628], ["Si", "4c", 0.2786, 0.25, 0.8857]], "relaxed_in": "r²SCAN", "starting_structure": "a calculated one from the Materials Project", "slab": {"atoms": 24, "thickness_A": 15.8, "surface_cell": {"a": 4.1, "b": 6.93, "gamma": 90.0}}}, "ground_state": {"method": "r²SCAN", "program": "our DFT code", "energy_above_hull_meV_per_atom": 0, "magnetic_order_without_4f_moments": "antiferromagnetic"}, "notes_on_the_results": {"notes": ["The remaining notes are on the crystal's structure and ground state.", "Learned potentials relaxed some other structures of this formula and put them higher, and DFT didn't calculate them, so one may still be lower."]}, "run_times": {"this_property": ["The learned potential PET-OMat, first guess at the structure, which DFT may not use (12 atoms): 11 s on 4 vCPUs (AMD EPYC).", "The learned potential PET-OMat, screening and relaxations of candidate slabs, 3 runs (at most 96 atoms): from 46 s (1 face) to 4.3 min (13 faces) on 16 vCPUs (AMD EPYC), summing to 5.9 min.", "Our DFT code, r²SCAN relaxation in a fixed cell, 4 runs (24 atoms, spin-polarised, cell with vacuum): from 96 s (36 k-points, 6 steps) to 2.6 min (45 k-points, 6 steps) on 16 vCPUs (AMD EPYC), summing to 7.8 min.", "Our DFT code, r²SCAN single point, 7 runs (spin-polarised): from 79 s (12 atoms, 1,008 k-points) to 4.4 min (24 atoms, 98 k-points, cell with vacuum) on 16 vCPUs (AMD EPYC), summing to 19 min.", "Together these used 8.8 vCPU-hours.", "These runs were for 4 cuts of its faces together."]}}